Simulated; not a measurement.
{"formula": "LaMo2F11", "space_group": "Ibam", "property": "refractive index and optical absorption", "method": {"name": "r²SCAN+U by independent particles, moved to HSE06's gap, without excitons, local fields, phonons or spin–orbit coupling", "program": "dft", "known_error": "We have no test on magnets, and in our tests on 54 other crystals with direct gaps over 1.2 eV, it missed the refractive index measured below the gap by 3% on average."}, "notes": ["In a magnet one shift for all transitions is crude, and those within an ion's own shell, which colour many such crystals, are missing. r²SCAN+U misplaces the f levels of La, so the transitions from or to them are unreliable.", "The onsets share the error of HSE06's gap. In our one test on a magnet of a 4d or 5d metal HSE06's gap was about 2 eV wider than the measured one, and in 44 magnetic insulators of 3d metals it missed by 0.7 eV on average.", "Coordinates of k are in the reciprocal axes of the conventional cell.", "The remaining notes are on the crystal's structure and ground state.", "The gap in r²SCAN+U may be too narrow, but a U on Mo or W can also open a gap in a crystal that is really a metal.", "r²SCAN+U can choose the wrong magnetic order, or give one to a crystal that really has none."], "caution": "Some of these results are doubtful; see the notes after them.", "structure": {"cell": {"a": 7.6, "b": 9.888, "c": 11.204}, "sites": [["La", "4a", 0, 0, 0.25], ["Mo", "8j", 0.1353, 0.3205, 0], ["F", "4d", 0.5, 0, 0], ["F", "8j", 0.1348, 0.7179, 0], ["F", "16k", 0.0953, 0.1922, 0.1345], ["F", "16k", 0.2416, 0.0725, 0.3752]], "relaxed_in": "r²SCAN+U (U = 2.7 eV on Mo)", "starting_structure": "a calculated one from the Alexandria database"}, "values": {"refractive_index_at_long_wavelengths": 1.62, "electronic_permittivity": 2.64, "refractive_index_at_589_nm": 1.65, "refractive_index_at_589_nm_by_polarisation": {"along a": 1.65, "along b": 1.66, "along c": 1.64}, "birefringence_at_long_wavelengths": 0.015, "birefringence_at_589_nm": 0.018, "abbe_number": 35, "onset_of_direct_absorption_at_1_per_μm_eV": 3.73, "onset_above_band_gap_eV": 0.85, "onset_of_direct_absorption_at_10_per_μm_eV": 4.61, "direct_absorption_at_589_nm_per_μm": 0, "efficiency_of_an_ideal_solar_cell_0.5_μm_thick_by_direct_absorption_percent": 1.1}, "ground_state": {"method": "r²SCAN+U", "program": "dft", "energy_above_hull_meV_per_atom": 8, "magnetic_order": "antiferromagnetic"}, "notes_on_the_results": {"notes": ["Every transition is moved up by 0.25 eV, which makes the least direct gap 2.91 eV, as in HSE06. The band gap in HSE06 is 2.88 eV, and without phonons nothing is absorbed between the two.", "The transition across r²SCAN+U's least direct gap, at the zone-boundary point k = (0, 0, 1), is forbidden or nearly so: its Kane energy 2|p|²/m is under 0.01 eV. No transition at that point up to 3.0 eV higher has a mean Kane energy of 1 eV.", "Direct absorption that is under 1 per μm, but can still matter in a thick piece, begins at the least direct gap of 2.91 eV.", "Some polarisation reaches 1 per μm at 3.40 eV, but from 3.50 to 3.69 eV none does, and only at 4.52 eV do they all. By axis, it is first reached at 3.40 eV along a, 3.70 eV along b and 4.52 eV along c. In between, the strongest absorption falls back to 0.01 per μm, at 3.62 eV.", "Up to 10 eV, the mean ε₂, smoothed by 0.1 eV, has peaks of 0.40 at 4.6 eV and 3.4 at 9.8 eV.", "Sunlight (AM1.5G) offers 2.6 mA/cm² above the band gap of 2.88 eV, of which a film 500 nm thick on a mirror, with no reflection at its front, absorbs 0.5. With only the radiative loss of a perfect absorber with that gap, a film's efficiency would be 1.1%.", "A weaker band lies below the main absorption, and the onset at 1 per μm may be either's."]}, "run_times": {"this_property": ["HSE06 single point with band energies, 2 runs (28 atoms, 3×3×3 k-mesh, bands at 6 k-points, spin-polarised): 2.2 to 2.5 min each on 16 vCPUs (AMD EPYC).", "PBEsol+U single point, 2 runs (28 atoms, 2×2×2 k-mesh, spin-polarised): 14 s each on 4 vCPUs (AMD EPYC).", "PBEsol+U search for the lowest filling of the orbitals (28 atoms, 2×2×2 k-mesh, spin-polarised, light settings): 2.9 min on 4 vCPUs (AMD EPYC).", "r²SCAN+U single point with independent-particle optics (28 atoms, 96 k-points, 48-point k-mesh for the optics, 248 bands, k·p interpolation between the k-points, spin-polarised): 73 s on 16 vCPUs (AMD EPYC).", "r²SCAN+U single point with independent-particle optics (28 atoms, 96 k-points, 1 k-point for the optics, 90 empty bands, spin-polarised): 2.0 min on 16 vCPUs (AMD EPYC).", "Together these used 2.3 vCPU-hours."]}}